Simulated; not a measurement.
{"formula": "K2ICl", "space_group": "R-3m", "property": "refractive index and optical absorption", "method": {"name": "r²SCAN+rVV10 by independent particles, moved to HSE06's gap, without excitons, local fields, phonons or spin–orbit coupling", "program": "dft", "known_error": "In our tests on 54 crystals with direct gaps over 1.2 eV, it missed the refractive index measured below the gap by 3% on average, while Abbe numbers were about a quarter too high, and absorption near the edge was often only half the measured."}, "notes": ["If p, d or f levels of I form a band edge, spin–orbit coupling mixes them, which can shrink the spread between polarisations.", "The onsets rest on HSE06's gap, which is too narrow in such halides, and leave out excitons, which lower a real edge and so take back part of that error. In our tests on five, that gap lay from 1.5 eV under the measured edge of absorption to 0.3 above it.", "The remaining notes are on the crystal's structure and ground state.", "The gap of a halide in r²SCAN+rVV10 is typically 25 to 35% too narrow, by our tests.", "With spin–orbit coupling a gap in r²SCAN+rVV10 is usually too narrow, so it needn't be nearer the real one than the gap without."], "caution": "Some of these results are doubtful; see the notes after them.", "structure": {"cell": {"a": 4.67, "c": 23.009}, "sites": [["K", "6c", 0, 0, 0.2398], ["I", "3a", 0, 0, 0], ["Cl", "3b", 0, 0, 0.5]], "relaxed_in": "r²SCAN+rVV10", "starting_structure": "a calculated one from the Alexandria database"}, "values": {"refractive_index_at_long_wavelengths": 1.66, "electronic_permittivity": 2.75, "refractive_index_at_589_nm": 1.69, "refractive_index_at_589_nm_by_polarisation": {"across c": 1.68, "along c": 1.69}, "birefringence_at_long_wavelengths": 0.007, "birefringence_at_589_nm": 0.008, "abbe_number": 33, "onset_of_direct_absorption_at_1_per_μm_eV": 4.97, "onset_above_band_gap_eV": 0.07, "onset_of_direct_absorption_at_10_per_μm_eV": 6.23, "direct_absorption_at_589_nm_per_μm": 0, "efficiency_of_an_ideal_solar_cell_0.5_μm_thick_by_direct_absorption_percent": 0.0}, "ground_state": {"method": "r²SCAN+rVV10", "program": "dft", "energy_above_hull_meV_per_atom": 18, "magnetic_order": "none"}, "notes_on_the_results": {"notes": ["Every transition is moved up by 0.54 eV, which makes the least direct gap 4.90 eV, as in HSE06. That is also its band gap.", "The transition across r²SCAN+rVV10's least direct gap, at Γ, is allowed: its Kane energy 2|p|²/m is 2.22 eV, as a mean over polarisations (3.3 across c and 0.00 along c). That is summed over the 2 transitions within about 0.03 eV of the lowest.", "Some polarisation reaches 1 per μm at 4.93 eV, and at 5.52 eV all of them do, a spread of 0.59 eV. By axis, it is first reached at 4.93 eV across c and 5.52 eV along c.", "Up to 12 eV, the mean ε₂, smoothed by 0.1 eV, has peaks of 4.4 at 7.1 eV and 4.9 at 9.5 eV.", "Spin–orbit coupling, which is left out, narrows the least direct gap by 0.34 eV, and may move the onsets by as much."]}, "run_times": {"this_property": ["HSE06 single point (4 atoms, 32 k-points): 8 s on 16 vCPUs (Intel Xeon).", "r²SCAN+rVV10 single point with independent-particle optics (4 atoms, 108 k-points, 47 bands, k·p interpolation between the k-points): 16 s on 4 vCPUs (Intel Xeon).", "r²SCAN+rVV10 single point with independent-particle optics (4 atoms, 108 k-points, 1 k-point for the optics, 13 empty bands): 10 s on 4 vCPUs (Intel Xeon).", "Together these used 3.9 vCPU-minutes."]}}